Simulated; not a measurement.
{"formula": "Ta3MoS6", "space_group": "P6_322", "property": "band gap", "method": {"name": "HSE06, without phonons or spin–orbit coupling", "program": "dft", "known_error": "In our tests HSE06 left no gap in two magnets that are measured to have one of about 1 eV or more."}, "notes": ["The calculation keeps the crystal's symmetry, so it could miss a gap that needs orbitals or charges to order, or atoms to pair.", "Spin–orbit coupling, which is left out, can open a gap in a partly filled 4d or 5d shell.", "An atomic sphere holds only a third to three quarters of a 4d or 5d ion's spin.", "The remaining notes are on the crystal's structure and ground state.", "r²SCAN can give a metal moments that are too large, or that the real one lacks, and can choose the wrong order."], "caution": "The crystal's structure or ground state is in some doubt; see the notes after the results.", "structure": {"cell": {"a": 5.76, "c": 12.338}, "sites": [["Ta", "2a", 0, 0, 0], ["Ta", "4f", "1/3", "2/3", 0.5026], ["Mo", "2c", "1/3", "2/3", 0.25], ["S", "12i", 0.0024, 0.3339, 0.127]], "relaxed_in": "r²SCAN", "starting_structure": "a guess, made by putting other elements into another crystal's structure, and relaxing or resizing it with learned potentials"}, "values": {"band_gap_eV": 0.0, "sizes_of_the_largest_moments_within_atomic_spheres_μB": {"Mo": 0.68}}, "ground_state": {"method": "r²SCAN", "program": "dft", "energy_above_hull_meV_per_atom": 21, "band_gap_eV": 0.0, "band_gap_with_spin_orbit_eV": 0.0, "magnetic_order": "antiferromagnetic"}, "notes_on_the_results": {"notes": ["The bands touch, cross or nearly do, so any gap is under 0.05 eV.", "The band edges aren't followed once the gap has closed, so how far the bands overlap or have crossed is unknown.", "The remaining notes are on the crystal's structure and ground state.", "The ground state's bands, in r²SCAN, touch or overlap only slightly, and that functional can close a real gap."]}, "run_times": {"this_property": ["HSE06 single point with band energies, 4 runs (40 atoms, 16 k-points, spin-polarised): from 3.3 min (bands at 5 k-points) to 4.2 min (bands at 7 k-points) on 32 vCPUs (AMD EPYC), summing to 14 min.", "PBEsol+U single point, 5 runs (40 atoms, 4 k-points, spin-polarised): 17 to 22 s each on 4 vCPUs (AMD EPYC), summing to 97 s.", "PBEsol+U search for the lowest filling of the orbitals (40 atoms, 4 k-points, spin-polarised, light settings): 91 s on 4 vCPUs (AMD EPYC).", "Together these used 7.9 vCPU-hours."]}}